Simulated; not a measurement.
{"material": "Bi(0001) on ZnF₂(110) (rutile structure)", "family": "metal films on oxides and halides", "design": {"metal": "Bi(0001)", "substrate": "ZnF2(110)"}, "interface": "Bi(0001) on ZnF₂(110) (rutile structure)", "metal_structure": "α-arsenic", "model": "A clean film on a clean face, at 0 K. It is strained to a common cell with at least six of its atoms to a layer, and never to a smaller one or a multiple of that, even where the two lattices match, so it usually meets the face at many different sites. The work of adhesion is the work to part them, or twice the metal's surface energy if that is less. The contact angle follows from it by the Young–Dupré equation.", "method": "r²SCAN+rVV10 with PAW at 450 eV, in the DFT code. The learned potential PET-MAD searched for the face's reconstruction and the film's placing, and DFT relaxed the lowest that it found, with the ceramic's lower half held and the film's outer layers rigid. There is no dipole correction. Each material's crystal and surface energy, and an insulator's band edges, were calculated once beforehand, and aren't among this design's timed runs.", "check_against_measurements": {"summary": "The work of adhesion was compared with published wetting, mostly read at second hand (Harding 1970, Ogino 1973, Li 1992, Gladkikh 2015, and others). Nearly all is of liquid drops, whose works were divided by 0.78, the median ratio of the liquids' measured tensions to the calculated surface energies. On 46 pairs, changes were 0.73 J/m² off, against 0.84 for predicting none, but changes of substrate alone were no better than predicting none, and Fe, Co and Ni on silica came out about 1 J/m² too low. So the least change is supported only for a change of metal. A single contact angle, fitted to all pairs, does better, at 0.60. Pairs that reacted in the laboratory were left out, though some are allowed here, such as Ti on MgO. The angle was not scored, and the height and the barrier are unchecked. Three pairs that were found later, on Y₂O₃ and BaTiO₃, were missed by 0.4 to 0.6 J/m², and leave those figures nearly as they are. Only 16 of the listed crystals were compared, so the rest are unchecked, as are films of Sb, Bi and compounds.", "properties": {"work of adhesion": {"bar": "missed, with an error in a change of 0.73 J/m² where at most 0.45 was allowed, and 73% of signs right where 80% were needed", "least_change_taken_as_resolved": "0.8 J/m²"}}, "failed": {"a work of adhesion's change between two substrates": "an error in a change of 0.68 J/m², against a bar of 0.45 and 0.60 for predicting no change"}}, "warnings": ["A barrier below about 1 eV may be no barrier at all, since r²SCAN's Fermi level stops near its own conduction edge, which lies up to 0.8 eV below HSE06's.", "There is no spin–orbit coupling, which weakens the bonds of metallic bismuth, and lowers the conduction edge of a compound of lead or bismuth."], "work_of_adhesion_J_per_m2": 0.34, "work_to_part_J_per_m2": 0.34, "work_to_part_before_sides_relax_J_per_m2": 0.39, "work_to_part_by_PET_MAD_J_per_m2": 0.31, "given_back_as_sides_relax_J_per_m2": {"film": 0.02, "ceramic": 0.03}, "contact_angle_degrees": 85, "metal_surface_energy_J_per_m2": 0.31, "ceramic_surface_energy_mean_of_both_faces_J_per_m2": 0.74, "first_layer_above_highest_ceramic_atom_angstrom": 2.32, "first_layer_to_nearest_ceramic_atom": {"Bi–F": {"least_angstrom": 2.84, "mean_angstrom": 3.13, "film_atoms": 6, "film_atoms_near_the_least": 4, "near_means_within_angstrom": 0.35}, "Bi–Zn": {"least_angstrom": 3.66, "mean_angstrom": 3.77, "film_atoms": 6, "film_atoms_near_the_least": 5, "near_means_within_angstrom": 0.35}}, "in_the_top_angstrom_of_a_cell_of_the_bare_face": "1 F", "area_angstrom2": 103.3, "film_principal_strains": [0.0219, -0.0484], "angle_as_laid_between_film_shortest_in_plane_bond_and_face_shortest_repeat_degrees": 14.9, "k_mesh": [3, 2, 1], "electron_barrier_with_HSE06_edges_eV": 0.76, "ceramic_HSE06_gap_on_its_mesh_eV": 6.19, "barrier_range_over_the_middle_atoms_eV": 1.03, "barrier_definition": "The bulk's HSE06 conduction edge, lined up on the electrostatic potential at the slab's middle atoms, less the slab's r²SCAN+rVV10 Fermi level. The range is the span of those atoms' line-ups. That span is between single sites of a thin, relaxed slab, and isn't the mean's error. In 173 test designs the innermost atoms alone moved the mean by at most about 0.25 eV.", "bulk_HSE06_and_r2SCAN_edges_seconds_on_16_CPUs": 20, "crystals": ["ZnF₂ is indexed in P42/mnm, with a = 4.683 Å, c = 3.118 Å, as DFT relaxed it. It started from the Crystallography Open Database's entry 2103615, which PET-MAD relaxed first.", "Bi is indexed in R-3m, with a = 4.521 Å, c = 12.034 Å, as DFT relaxed it. It started from the Crystallography Open Database's entry 9009658, which PET-MAD relaxed first."], "structure_relaxed_by_PET_MAD": {"cell_angstrom": [[-6.623, -6.237, 0.0], [6.623, -9.355, 0.0], [0.0, 0.0, 32.683]], "elements": ["F", "F", "F", "F", "F", "F", "F", "F", "F", "F", "F", "F", "F", "F", "F", "Zn", "Zn", "Zn", "Zn", "Zn", "Zn", "Zn", "Zn", "Zn", "Zn", "F", "F", "F", "F", "F", "F", "F", "F", "F", "F", "F", "F", "F", "F", "F", "F", "F", "F", "F", "F", "Zn", "Zn", "Zn", "Zn", "Zn", "Zn", "Zn", "Zn", "Zn", "Zn", "F", "F", "F", "F", "F", "F", "F", "F", "F", "F", "F", "F", "F", "F", "F", "F", "F", "F", "F", "F", "Zn", "Zn", "Zn", "Zn", "Zn", "Zn", "Zn", "Zn", "Zn", "Zn", "F", "F", "F", "F", "F", "Bi", "Bi", "Bi", "Bi", "Bi", "Bi", "Bi", "Bi", "Bi", "Bi", "Bi", "Bi", "Bi", "Bi", "Bi", "Bi", "Bi", "Bi", "Bi", "Bi", "Bi", "Bi", "Bi", "Bi", "Bi", "Bi", "Bi", "Bi", "Bi", "Bi", "Bi", "Bi", "Bi", "Bi", "Bi", "Bi"], "positions_angstrom": [[3.311, -6.24, 5.5], [-3.312, -9.358, 5.5], [-3.312, -6.24, 5.5], [-3.312, -3.122, 5.5], [3.311, -9.358, 5.5], [1.227, -4.679, 6.632], [-5.395, -7.797, 6.632], [1.227, -14.034, 6.632], [1.227, -10.916, 6.632], [1.227, -7.797, 6.632], [-1.228, -10.916, 6.632], [-1.228, -7.797, 6.632], [-1.228, -4.679, 6.632], [-1.228, -1.56, 6.632], [5.394, -7.797, 6.632], [-0.001, -12.475, 6.827], [-0.001, -9.356, 6.827], [-0.001, -6.238, 6.827], [-0.001, -3.12, 6.827], [-0.001, -0.001, 6.827], [3.311, -4.68, 6.641], [-3.312, -7.799, 6.641], [-3.312, -4.68, 6.641], [3.311, -10.917, 6.641], [3.311, -7.799, 6.641], [3.312, -6.238, 8.071], [-3.311, -9.356, 8.071], [-3.311, -6.238, 8.071], [-3.311, -3.12, 8.071], [3.312, -9.356, 8.071], [-0.0, -12.474, 8.789], [-0.0, -9.355, 8.789], [-0.0, -6.237, 8.789], [-0.0, -3.119, 8.789], [6.622, -9.355, 8.789], [-2.005, -10.914, 10.085], [-2.005, -7.796, 10.085], [-2.005, -4.678, 10.085], [4.617, -10.914, 10.085], [4.617, -7.796, 10.085], [2.005, -4.678, 10.085], [-4.617, -7.796, 10.085], [-4.617, -4.678, 10.085], [2.005, -10.914, 10.085], [2.005, -7.796, 10.085], [3.311, -6.237, 10.085], [-3.311, -9.355, 10.085], [-3.311, -6.237, 10.085], [-3.311, -3.118, 10.085], [3.311, -9.355, 10.085], [-0.0, -10.914, 10.085], [-0.0, -7.796, 10.085], [-0.0, -4.678, 10.085], [-0.0, -1.559, 10.085], [-0.0, -14.033, 10.085], [-0.009, -12.48, 11.435], [-0.01, -9.364, 11.424], [0.003, -6.235, 11.413], [0.009, -3.111, 11.432], [0.0, 0.0, 11.431], [3.328, -6.231, 12.15], [-3.314, -9.359, 12.153], [-3.339, -6.24, 12.149], [3.302, -12.47, 12.154], [3.34, -9.366, 12.163], [1.235, -4.681, 13.642], [-5.376, -7.794, 13.648], [1.238, -14.039, 13.65], [1.236, -10.929, 13.6], [1.24, -7.798, 13.552], [-1.237, -10.924, 13.657], [-1.228, -7.803, 13.592], [-1.233, -4.678, 13.552], [-1.229, -1.551, 13.651], [5.382, -7.813, 13.645], [-0.007, -12.484, 13.384], [0.003, -9.367, 13.374], [0.002, -6.238, 13.357], [0.007, -3.115, 13.383], [6.636, -9.358, 13.375], [3.308, -4.675, 13.509], [-3.296, -7.799, 13.505], [-3.305, -4.668, 13.503], [3.313, -10.924, 13.528], [3.304, -7.806, 13.496], [3.28, -6.256, 14.732], [-3.306, -9.353, 14.748], [-3.235, -6.227, 14.726], [3.345, -12.479, 14.755], [3.233, -9.361, 14.76], [0.3, -8.175, 17.183], [-3.031, -11.214, 17.242], [1.352, -12.302, 17.176], [-1.878, -15.39, 17.137], [2.435, -16.499, 17.224], [5.825, -13.336, 17.161], [-0.482, -10.568, 18.86], [-3.772, -13.714, 18.781], [0.614, -14.709, 18.849], [3.932, -11.594, 18.729], [1.669, -18.91, 18.892], [5.017, -15.781, 18.76], [-2.632, -8.949, 21.559], [0.679, -5.83, 21.559], [-1.529, -13.106, 21.559], [1.783, -9.988, 21.559], [-0.425, -17.264, 21.559], [2.886, -14.146, 21.559], [-0.057, -8.256, 23.172], [-3.368, -11.374, 23.172], [1.047, -12.414, 23.172], [-2.264, -15.532, 23.172], [2.151, -16.571, 23.172], [5.462, -13.453, 23.172], [-0.793, -10.681, 25.57], [-4.104, -13.799, 25.57], [0.311, -14.839, 25.57], [3.622, -11.72, 25.57], [1.415, -18.997, 25.57], [4.726, -15.878, 25.57], [-2.632, -8.949, 27.183], [0.679, -5.83, 27.183], [-1.529, -13.106, 27.183], [1.783, -9.988, 27.183], [-0.425, -17.264, 27.183], [2.886, -14.146, 27.183]]}, "structure_relaxed_by_DFT": {"cell_angstrom": [[-6.623, -6.237, 0.0], [6.623, -9.355, 0.0], [0.0, 0.0, 32.683]], "elements": ["F", "F", "F", "F", "F", "F", "F", "F", "F", "F", "F", "F", "F", "F", "F", "Zn", "Zn", "Zn", "Zn", "Zn", "Zn", "Zn", "Zn", "Zn", "Zn", "F", "F", "F", "F", "F", "F", "F", "F", "F", "F", "F", "F", "F", "F", "F", "F", "F", "F", "F", "F", "Zn", "Zn", "Zn", "Zn", "Zn", "Zn", "Zn", "Zn", "Zn", "Zn", "F", "F", "F", "F", "F", "F", "F", "F", "F", "F", "F", "F", "F", "F", "F", "F", "F", "F", "F", "F", "Zn", "Zn", "Zn", "Zn", "Zn", "Zn", "Zn", "Zn", "Zn", "Zn", "F", "F", "F", "F", "F", "Bi", "Bi", "Bi", "Bi", "Bi", "Bi", "Bi", "Bi", "Bi", "Bi", "Bi", "Bi", "Bi", "Bi", "Bi", "Bi", "Bi", "Bi", "Bi", "Bi", "Bi", "Bi", "Bi", "Bi", "Bi", "Bi", "Bi", "Bi", "Bi", "Bi", "Bi", "Bi", "Bi", "Bi", "Bi", "Bi"], "positions_angstrom": [[3.311, -6.24, 5.5], [-3.312, -9.358, 5.5], [-3.312, -6.24, 5.5], [-3.312, -3.122, 5.5], [3.311, -9.358, 5.5], [1.227, -4.679, 6.632], [-5.395, -7.797, 6.632], [1.227, -14.034, 6.632], [1.227, -10.916, 6.632], [1.227, -7.797, 6.632], [-1.228, -10.916, 6.632], [-1.228, -7.797, 6.632], [-1.228, -4.679, 6.632], [-1.228, -1.56, 6.632], [5.394, -7.797, 6.632], [-0.001, -12.475, 6.827], [-0.001, -9.356, 6.827], [-0.001, -6.238, 6.827], [-0.001, -3.12, 6.827], [-0.001, -0.001, 6.827], [3.311, -4.68, 6.641], [-3.312, -7.799, 6.641], [-3.312, -4.68, 6.641], [3.311, -10.917, 6.641], [3.311, -7.799, 6.641], [3.312, -6.238, 8.071], [-3.311, -9.356, 8.071], [-3.311, -6.238, 8.071], [-3.311, -3.12, 8.071], [3.312, -9.356, 8.071], [-0.0, -12.474, 8.789], [-0.0, -9.355, 8.789], [-0.0, -6.237, 8.789], [-0.0, -3.119, 8.789], [6.622, -9.355, 8.789], [-2.005, -10.914, 10.085], [-2.005, -7.796, 10.085], [-2.005, -4.678, 10.085], [4.617, -10.914, 10.085], [4.617, -7.796, 10.085], [2.005, -4.678, 10.085], [-4.617, -7.796, 10.085], [-4.617, -4.678, 10.085], [2.005, -10.914, 10.085], [2.005, -7.796, 10.085], [3.311, -6.237, 10.085], [-3.311, -9.355, 10.085], [-3.311, -6.237, 10.085], [-3.311, -3.118, 10.085], [3.311, -9.355, 10.085], [0.0, -10.914, 10.085], [0.0, -7.796, 10.085], [0.0, -4.678, 10.085], [0.0, -1.559, 10.085], [0.0, -14.033, 10.085], [-0.013, -12.482, 11.408], [-0.015, -9.362, 11.398], [0.005, -6.232, 11.367], [0.013, -3.107, 11.407], [-0.002, 0.002, 11.394], [3.333, -6.218, 12.086], [-3.322, -9.359, 12.098], [-3.358, -6.244, 12.089], [3.29, -12.468, 12.092], [3.354, -9.365, 12.094], [1.236, -4.679, 13.555], [-5.383, -7.787, 13.558], [1.239, -14.051, 13.559], [1.242, -10.925, 13.46], [1.243, -7.772, 13.399], [-1.244, -10.914, 13.585], [-1.249, -7.79, 13.477], [-1.256, -4.679, 13.391], [-1.259, -1.544, 13.545], [5.362, -7.805, 13.551], [-0.007, -12.479, 13.413], [0.006, -9.35, 13.409], [-0.012, -6.23, 13.35], [-0.012, -3.115, 13.417], [6.613, -9.355, 13.378], [3.308, -4.668, 13.493], [-3.308, -7.789, 13.487], [-3.313, -4.665, 13.467], [3.297, -10.925, 13.499], [3.292, -7.808, 13.45], [3.27, -6.267, 14.634], [-3.305, -9.338, 14.676], [-3.199, -6.206, 14.647], [3.36, -12.481, 14.674], [3.13, -9.356, 14.657], [0.255, -8.255, 16.894], [-3.096, -11.238, 17.159], [1.239, -12.372, 16.959], [-1.833, -15.415, 16.983], [2.324, -16.57, 17.096], [5.828, -13.356, 16.915], [-0.51, -10.594, 18.69], [-3.853, -13.79, 18.593], [0.58, -14.74, 18.755], [3.864, -11.651, 18.481], [1.564, -18.96, 18.799], [4.989, -15.835, 18.488], [-2.594, -8.915, 21.242], [0.718, -5.796, 21.242], [-1.49, -13.073, 21.242], [1.822, -9.954, 21.242], [-0.386, -17.231, 21.242], [2.925, -14.112, 21.242], [-0.018, -8.222, 22.855], [-3.329, -11.34, 22.855], [1.086, -12.38, 22.855], [-2.226, -15.498, 22.855], [2.19, -16.538, 22.855], [5.501, -13.419, 22.855], [-0.754, -10.647, 25.253], [-4.065, -13.766, 25.253], [0.35, -14.805, 25.253], [3.661, -11.687, 25.253], [1.454, -18.963, 25.253], [4.765, -15.845, 25.253], [-2.594, -8.915, 26.866], [0.718, -5.796, 26.866], [-1.49, -13.073, 26.866], [1.822, -9.954, 26.866], [-0.386, -17.231, 26.866], [2.925, -14.112, 26.866]]}, "run_times": ["search of a film's placings with PET-MAD (126 atoms): 80 s on 16 vCPUs (AMD EPYC).", "r²SCAN+rVV10 relaxation of a slab, 5 runs (36 to 126 atoms): 40 to 329 s each on 16 vCPUs (AMD EPYC, Intel Xeon).", "r²SCAN+rVV10 levels of a slab (126 atoms): 91 s on 16 vCPUs (Intel Xeon)."]}